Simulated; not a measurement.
{"formula": "Ag2B2Se3S", "space_group": "C2", "property": "piezoelectric response", "method": {"name": "r²SCAN, from the Berry phases and stresses of strained cells, the Born charges and the vibrations at Γ, at 0 K", "program": "dft", "known_error": "In our tests of r²SCAN on three crystals like wurtzite, d₃₃ was 2 to 20% from the measured one, and a soft crystal's coefficients, or those whose electrons' and atoms' parts largely cancel, can be much further off."}, "notes": ["The coefficients are the independent ones of one domain, in Voigt's notation, with x along a and y in the plane of a and b. e is for a held strain, and d for a free crystal. Both change sign in the inverted crystal.", "The remaining notes are on the crystal's structure and ground state.", "r²SCAN puts Cu's and Ag's filled d levels too high, so such a compound's gap is typically 0.6 to 1.1 eV too narrow, and can close."], "caution": "Some of these results are doubtful; see the notes after them.", "values": {"largest_longitudinal_e_C_per_m2": 0.33, "largest_longitudinal_d_pC_per_N": null, "largest_shear_d_pC_per_N": null, "size_of_hydrostatic_d_pC_per_N": 1.5, "largest_longitudinal_g_mV_m_per_N": null, "largest_thickness_coupling_k2_percent": 0.9, "largest_shear_thickness_coupling_k2_percent": null, "largest_clamped_film_e31f_C_per_m2": 0.73, "largest_harvesting_figure_GPa": null, "e_C_per_m2": {"e14": -0.14, "e16": -0.12, "e21": -0.27, "e22": -0.05, "e23": 0.2, "e25": 0.07, "e34": 0.33, "e36": 0.3}, "d_pC_per_N": null, "elastic_constants_GPa": {"C11": 93.9, "C12": 60.2, "C13": 62.6, "C22": 132, "C23": 74.2, "C33": 132, "C44": 18.7, "C55": 24.0, "C66": 26.2, "C15": -11.1, "C25": 5.3, "C35": -0.5, "C46": -11.8}}, "structure": {"cell": {"a": 10.327, "b": 5.816, "c": 5.63, "beta": 120.14}, "sites": [["Ag", "4c", 0.1112, 0, 0.8799], ["B", "4c", 0.1215, 0.4686, 0.3835], ["Se", "2a", 0, 0.6316, 0], ["Se", "4c", 0.2601, 0.2323, 0.3364], ["S", "2b", 0, 0.3084, 0.5]], "relaxed_in": "r²SCAN", "starting_structure": "a guess, made by putting other elements into a known structure and scaling its cell"}, "ground_state": {"method": "r²SCAN", "program": "dft", "energy_above_hull_meV_per_atom": 64, "magnetic_order": "none"}, "notes_on_the_results": {"notes": ["Strain coefficients, for a free crystal, as calculated but too unsure to count: d₁₄ = −14.2, d₁₆ = −10.8, d₂₁ = −5.5, d₂₂ = −0.3, d₂₃ = 4.3, d₂₅ = 0.5, d₃₄ = 34.6 and d₃₆ = 27.0 pC/N.", "The longitudinal e is largest in size along (x, y, z) = (0.13, 0.56, 0.82), at +0.33 C/m². Of that, −0.51 comes from the electrons with the atoms held, and +0.84 from the atoms' shifts.", "A plate's most nearly longitudinal thickness vibration has a coupling k² of up to 0.9%, with the plate's normal along (x, y, z) = (0.18, 0.58, 0.79). Along it, the static permittivity with the cell held is 10.6, and the stiffness against stretching is 118 GPa. A shear thickness vibration's k² is too unsure to count as a result, since a small error in the forces would change it by more than a quarter.", "In a film that its substrate holds in the plane, the transverse coefficient e₃₁,f, which is the charge on its faces for a stretch in the plane, is up to 0.73 C/m² in size, with the film's normal along (x, y, z) = (0.00, 0.35, 0.94). With that normal, e₃₁,f is −0.73 C/m² for a stretch along (x, y, z) = (−0.55, 0.78, −0.29), against +0.05 for one across that. Of the −0.73, +0.77 comes from the electrons with the atoms held, and −1.50 from the atoms' shifts. Its square over the permittivity is too unsure to count as a result, since a small error in the forces would change that by more than a quarter.", "The strain coefficients d are too unsure to count one by one, since together they would change by more than a quarter with C₁₁, C₂₂, … C₆₆ each 1 GPa stiffer and the vibrations stiffer by their likely error. Most of that change comes from the vibrations, the lowest of which is at 37 cm⁻¹. So stiffened, the largest longitudinal d would be 9.4 pC/N, a plate's largest voltage coefficient g would be 93.0 mV m/N and the largest shear coefficient would be 26.3 pC/N. The hydrostatic coefficient, which is the polarisation that an equal pressure on all sides gives, is less sensitive, and is 1.5 pC/N in size. For a field along the polar axis, in whichever sense gives the larger result, the least of the three principal strain coefficients is −4.3 pC/N.", "Those oversensitive figures came out as follows: the shear k² 8.8%, e₃₁,f²/ε 5.4 GPa, the largest longitudinal d 15.2 pC/N, a plate's largest g 143.3 mV m/N and the largest shear coefficient 44.2 pC/N.", "The remaining notes are on the crystal's structure and ground state.", "The crystal's relaxation moved far from the starting structure."]}, "run_times": {"this_property": ["r²SCAN DFPT Γ-point phonons, permittivity and Born charges with their ground state (8 atoms, 120 k-points, 6×6×6 k-mesh for the density and further k-points of its own for the field's response): 72 s on 16 vCPUs (AMD EPYC).", "r²SCAN single point with Berry-phase polarisation, 9 runs (8 atoms, 5×5×5 k-mesh): 14 to 23 s each on 4 vCPUs (AMD EPYC), summing to 2.7 min.", "Together these used 30 vCPU-minutes."]}}